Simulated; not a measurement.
{"formula": "BaPdAuBi2", "space_group": "P2_1/m", "property": "optical response and colour of a metal", "method": {"name": "r²SCAN+rVV10", "program": "dft", "known_error": "In our tests on 21 metals, its reflectance near 633 nm missed the measured one by 4 percentage points in the median, but by 19 to 28 in copper, TiN and AuAl₂, and in an earlier test by 38 in VN."}, "notes": ["The spectrum is that of independent particles, without local fields or spin–orbit coupling. The free electrons' damping isn't calculated, but taken as 0.1 eV. The transitions between bands are smeared by 0.1 eV, and their lifetimes, which would smooth peaks and dips, are left out.", "A reflectance is a flat surface's at normal incidence, and the colour is that of its mirror reflection in daylight. They and ε are means over polarisations. The film is free-standing and has that mean ε, and the sunlight is AM1.5G. The sphere is far smaller than the wavelength, and a value for a range is a mean over photon energy.", "r²SCAN+rVV10 puts the filled d bands of Au too high, so any transitions from them begin too low, in a true metal by some tenths of an eV.", "The lowest plasmon is taken as the first energy at which ε₁ rises through zero with an ε₂ under 2, or under 5 if that zero is sharp. The strongest peak of energy loss can lie far higher. Over 8 eV ε₁ often grazes zero, so the plasmon can be many eV wide, and another zero could have counted. Its energy hasn't been tested against measurement."], "structure": {"cell": {"a": 4.983, "b": 4.924, "c": 11.017, "beta": 91.25}, "sites": [["Ba", "2e", 0.2381, 0.25, 0.244], ["Pd", "2e", 0.253, 0.25, 0.6186], ["Au", "2e", 0.8035, 0.25, 1.0006], ["Bi", "2e", 0.2945, 0.25, 0.8659], ["Bi", "2e", 0.7484, 0.25, 0.5004]], "relaxed_in": "r²SCAN+rVV10", "starting_structure": "a calculated one from the Open Quantum Materials Database"}, "values": {"unscreened_plasma_energy_of_free_electrons_eV": 3.59, "least_unscreened_plasma_energy_over_polarisations_eV": 2.84, "polarisation_of_plasmon_and_onset": "in the direction in which the crystal conducts best", "lowest_plasmon_eV": 10.76, "interband_onset_eV": null, "reflectance_percent": {"450 nm": 46, "550 nm": 45, "633 nm": 48, "650 nm": 48}, "permittivity_at_633_nm": {"ε1": -0.68, "ε2": 13}, "interband_ε2": {"0.5 eV": 74, "0.75 eV": 42, "1 eV": 30, "1.25 eV": 21, "1.5 eV": 14, "2 eV": 13, "3 eV": 9.9, "5 eV": 6.5}, "plasmonic_quality_−ε1/ε2_at_633_nm": 0.05, "colour_CIELAB": {"L*": 74, "a*": 2, "b*": 1, "C*": 2}, "sunlight_absorbed_by_an_opaque_piece_percent": 44, "daylight_through_a_10_nm_film_percent": 35, "width_of_hyperbolic_range_eV": 0.0, "absorption_of_a_small_sphere_in_water_um2_per_um3": {"400 to 700 nm": 21, "700 to 1350 nm": 7.6}, "mean_interband_ε2_from_800_to_2500_nm": 33}, "ground_state": {"method": "r²SCAN+rVV10", "program": "dft", "energy_above_hull_meV_per_atom": 25, "magnetic_order": "none"}, "notes_on_the_results": {"notes": ["The free electrons' plasma energy is 3.59 eV (4.1 along b, 3.7 along a and 2.8 along c). The plasmon is given for light polarised in the direction in which the crystal conducts best. That polarisation's ε₁ first rises through zero at 3.44 eV, but with an ε₂ of 7.8 that is too damped to count as a plasmon. The lowest zero that is sharp, or has little loss, is the plasmon at 10.76 eV.", "For light polarised in the direction in which the crystal conducts best, the ε₂ of the transitions between bands is already over 1 at 0.3 eV, the lowest energy that is looked at, so no onset is given. A clear window, in which it stays under 1 just above the plasmon, is looked for only where the plasmon lies under 5 eV.", "At 633 nm, by axis, ε is −1.5 + 13i along b, −0.92 + 15i at 15° from a and 0.42 + 11i at 14° from c. Depending on the polarisation, the reflectance runs from 43 to 50%, a contrast of 8 points by the unrounded values.", "The absorption of a small sphere of it in water has no strong, clear peak between 0.5 and 5 eV, but rises to 71 μm² per μm³ by 5 eV. The sphere's plasmon needs ε₁ near −3.5 and a small ε₂.", "From 1.92 eV to 4.50 eV, ε₁ is negative for one polarisation and positive for another, and that is the widest of several such stretches. But to count as hyperbolic it has to be larger in size than ε₂ in both, and no such range is 0.05 eV wide. Within that stretch it comes nearest at 2.69 eV, where ε is −3.5 + 12i nearly perpendicular to the bc plane and 3.2 + 11i at 3° from c."]}, "run_times": {"this_property": ["r²SCAN+rVV10 single point with independent-particle optics (10 atoms, 216 k-points, 173 bands, k·p interpolation between the k-points): 56 s on 16 vCPUs (AMD EPYC)."]}}